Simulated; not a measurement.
{"formula": "V2Mn3Ga3", "space_group": "Immm", "property": "plasma frequency and Fermi velocity", "method": {"name": "r²SCAN", "program": "The DFT code and BoltzTraP2 26.3.1", "known_error": "In our tests on 28 metals, its plasma frequencies missed the measured ones by 13% in the median and were mostly too high, most of all in the magnets Fe and FeSn, at 1.7 and 2.6 times the measured."}, "notes": ["BoltzTraP2 interpolated the bands from 335 irreducible k-points. The sums over the Fermi surface are at 300 K, without spin–orbit coupling. The plasma frequency is Drude's, unscreened. All electrons are taken to have one mean free path λ, which isn't calculated. Correlations that make electrons heavier are left out.", "These are the figures of the magnetic order that is given, and can change much with that order.", "The remaining notes are on the crystal's structure and ground state.", "r²SCAN can give a metal moments that are too large, or that the real one lacks, and can choose the wrong order.", "r²SCAN's large moments on Mn made several metals' volumes over 5% too large in our tests."], "caution": "The crystal's structure or ground state is in some doubt; see the notes after the results.", "structure": {"cell": {"a": 3.269, "b": 4.175, "c": 16.523}, "sites": [["V", "4i", 0, 0, 0.2556], ["Mn", "2a", 0, 0, 0], ["Mn", "4j", 0.5, 0, 0.3757], ["Ga", "2c", 0.5, 0.5, 0], ["Ga", "4j", 0.5, 0, 0.1312]], "relaxed_in": "r²SCAN", "starting_structure": "a calculated one from the Alexandria database"}, "values": {"plasma_frequency_eV": 2.61, "rms_fermi_velocity_1e5_m_per_s": 3.51, "resistivity_times_mean_free_path_1e-16_ohm_m2": 27.3, "lowest_plasma_frequency_eV": 1.0, "highest_plasma_frequency_eV": 3.27, "resistivity_times_mean_free_path_along_best_axis_1e-16_ohm_m2": 18.2, "resistivity_times_mean_free_path_along_worst_axis_1e-16_ohm_m2": 160, "spin_polarisation_of_current_percent": 25}, "ground_state": {"method": "r²SCAN", "program": "dft", "energy_above_hull_meV_per_atom": 32, "magnetic_order": "ferrimagnetic", "kind_of_order_is_decided_in_this_method": false}, "notes_on_the_results": {"notes": ["The plasma frequency is 3.27 eV along a, 2.95 along b and 1.00 along c, with a root mean square of 2.61.", "The resistivity times λ is 18.2 × 10⁻¹⁶ Ω m² along a, 20.4 along b and 160 along c, with a harmonic mean of 27.3.", "The mean plasma frequency is 2.06 eV for the majority spin and 1.60 eV for the minority spin, which add in squares. In these sums the two spins have 0.15 and 0.14 states per eV and atom, with root-mean-square velocities of 3.85 and 3.10 × 10⁵ m/s. With one relaxation time, the current's spin polarisation is 25%, in favour of the majority spin.", "The remaining notes are on the crystal's structure and ground state.", "The magnetic order is undecided, since the lowest states are too close to rank with confidence.", "In its magnetic order, a distortion shifts atoms by up to 0.03 Å, which is averaged out in the structure that is given."]}, "run_times": {"this_property": ["r²SCAN single point with band energies, 3 runs (8 atoms, 960 k-points, spin-polarised): from 36 s (bands at 120 k-points) to 44 s (bands at 335 k-points) on 16 vCPUs (AMD EPYC), summing to 2.0 min.", "BoltzTraP2, band interpolation and Boltzmann transport, 2 runs (8 atoms, 9 bands): 4 s (120 irreducible k-points) and 6 s (335 irreducible k-points) on 4 vCPUs (AMD EPYC).", "Together these used 32 vCPU-minutes."]}}